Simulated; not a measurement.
{"formula": "TbBr", "space_group": "R-3m", "property": "one free layer's structure and bands, and the energy to peel it off the crystal", "method": {"name": "r²SCAN+rVV10", "program": "our DFT code", "known_error": "Layers with moments or a Hubbard U are all but untested against measurement, and in our tests of r²SCAN+rVV10 on others its exfoliation energies lay within the wide scatter of measurements for three crystals and 35% under the one measurement for a fourth, and of gapless layers only graphene has been compared, whose work function it put 0.3 eV too low."}, "notes": ["The layer's values leave out spin–orbit coupling.", "The free layer keeps the order of spins that it has within the crystal, and no other was tried.", "Without a Hubbard U, r²SCAN can turn an insulating oxide or halide with moments into a metal, so the real layer may have a gap.", "The shortest contact between the crystal's layers is Br–Br.", "The layer was relaxed with about 14 Å of vacuum between its images, keeping its symmetry, and wasn't tested for distortions or unstable vibrations. Its cell is converged to about 0.3% by its stress, with any steps made between relaxations in fixed cells.", "The space group and the ground state are the bulk crystal's, as are the sizes of the errors in the later notes, though their warnings about the method hold for the layer too.", "The remaining notes are on the crystal's structure and ground state.", "Tb is calculated as trivalent, with its 4f electrons held in the core, so their moment and levels are left out. Its PAW file is pslibrary's, regenerated with an added f projector that was set by agreement with VASP.", "Without a U, r²SCAN+rVV10 can turn an insulating oxide or halide with moments into a metal.", "r²SCAN+rVV10 can give a metal moments that are too large, or that the real one lacks, and can choose the wrong order."], "caution": "The crystal's structure or ground state is in some doubt; see the notes after the results.", "structure": {"free_layer": {"layer_group_in_its_standard_setting": "p-3m1", "cell": {"a": 3.797, "b": 3.797, "gamma": 120.0}, "columns": ["element", "x", "y", "height_Å", "moment_within_its_sphere_μB"], "atoms": [["Tb", 0.6667, 0.3333, -1.375, 0.27], ["Tb", 0.3333, 0.6667, 1.375, 0.27], ["Br", 0.0, 0.0, -3.282, 0.02], ["Br", 0.0, 0.0, 3.282, 0.02]], "relaxed_in": "r²SCAN+rVV10"}, "bulk_crystal": {"cell": {"a": 3.797, "c": 29.184}, "sites": [["Tb", "6c", 0, 0, 0.1196], ["Br", "6c", 0, 0, 0.3877]], "relaxed_in": "r²SCAN+rVV10", "starting_structure": "a calculated one from the Materials Project"}}, "values": {"exfoliation_energy_meV_per_Å2": 14.8, "exfoliation_energy_meV_per_atom": 46, "layer_band_gap_eV": 0.0, "layer_states_at_fermi_level_per_eV_per_atom": 0.51, "layer_work_function_eV": 4.08, "layer_magnetic_order_without_4f_moments": "ferromagnetic", "layer_net_moment_without_4f_moments_μB_per_formula_unit": 0.84, "layer_thickness_between_outermost_nuclei_Å": 6.56, "layer_strain_when_freed_percent": 0.0, "layer_spacing_in_the_crystal_Å": 9.73, "shortest_contact_between_layers_Å": 3.86}, "ground_state": {"method": "r²SCAN+rVV10", "program": "our DFT code", "energy_above_hull_meV_per_atom": 20, "magnetic_order_without_4f_moments": "ferromagnetic", "kind_of_order_is_decided_in_this_method": false}, "notes_on_the_results": {"notes": ["The remaining notes are on the crystal's structure and ground state.", "An estimate puts this formula's other structure higher. It rests on a stored DFT result in our DFT code's r²SCAN, shifted by a fit to the scale of our DFT code's r²SCAN+rVV10. Only the shift depends on a structure that a learned potential relaxed.", "The magnetic order is undecided, since the lowest states are too close to rank with confidence."]}, "run_times": {"this_property": ["Our DFT code, r²SCAN+rVV10 single point, 4 runs (4 atoms, 1,575 k-points, spin-polarised): 18 to 39 s each on 16 vCPUs (AMD EPYC), summing to 97 s.", "Our DFT code, r²SCAN+rVV10 single point, 2 runs (4 atoms, 225 k-points, spin-polarised, cell with vacuum): 11 to 12 s each on 4 vCPUs (AMD EPYC).", "Our DFT code, r²SCAN+rVV10 relaxation in a fixed cell, 2 runs (4 atoms, 225 k-points, spin-polarised, cell with vacuum): 8 s (4 steps) and 9 s (3 steps) on 16 vCPUs (AMD EPYC).", "Our DFT code, r²SCAN+rVV10 single point with band energies (4 atoms, 225 k-points, bands at 115 k-points, spin-polarised, cell with vacuum): 10 s on 16 vCPUs (AMD EPYC).", "Our DFT code, r²SCAN+rVV10 single point with band energies (4 atoms, 225 k-points, bands at 30 k-points, spin-polarised, cell with vacuum): 15 s on 4 vCPUs (AMD EPYC).", "Together these used 36 vCPU-minutes."]}}